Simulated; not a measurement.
{"material": "amorphous B₀.₆Y₀.₄O₀.₉₁N₀.₃₉ on 4H-SiC", "family": "amorphous insulators on GaN and silicon carbide", "design": {"channel": "4H-SiC", "host": "B", "guest": "Y", "share": 0.4, "nitrogen": 0.3}, "what": "one periodic stack of amorphous B₀.₆Y₀.₄O₀.₉₁N₀.₃₉ and 4H-SiC(0001), with two interfaces", "formula": "Y20B30C120H24N22O54Si120", "method": "Quenched from the melt with the learned potential PET-MAD, and partly relaxed in r²SCAN with the channel's inner planes held. The barriers use this stack's line-up, HSE06 edges for the channel, and dielectric-dependent PBE0 edges for the vibrating glass. The channel is two mirrored halves, whose backs are capped with hydrogen and face each other across a gap.", "check_against_measurements": {"summary": "Barriers for holes were compared with 18 photoemission values from three groups, mostly of simple oxides on GaN. A change of insulator within one group's values was 0.63 eV off, against 1.03 eV for predicting no change, but among the metal oxides alone it was hardly better than predicting no change. Barriers for electrons failed the same check (1.6 eV off, no better than no change), and oxynitrides, the interface's own dipole and the other properties are unchecked.", "properties": {"barrier for holes": {"bar": "missed, with an error in a change of 0.63 eV, where 0.5 was allowed and predicting no change gives 1.03", "least_change_taken_as_resolved": "0.65 eV"}}, "failed": {"barrier for electrons": "an error in a change of 1.63 eV, against a bar of 0.50 and 1.60 for predicting no change"}}, "known_limit": "Against 12 measured cases on GaN and SiC, ten of this method's conduction edges were within about 0.8 eV, as often high as low. MgO's was about 3 eV too low, and that of an oxide of Al and Ti 1.5 eV too high. So a change in the barrier for electrons between insulators was no better than predicting none.", "caveats": ["By our own rule, a cell is partly crystallised if its cations' strongest Bragg peak is over half a perfect crystal's. Glassy ones have 0.15 to 0.4 of it, and some lie between.", "The hybrid's gaps of these glasses can miss those of real films by about 2 eV either way. Silica's is 9.9 eV against a measured 8.9 (Afanas'ev and Stesmans, 2000), and MgO's barriers on GaN are 2.3 eV for holes and 0.1 for electrons, against a measured 1.2 and 2.8 (Supardan and colleagues, 2019)."], "quench_ps": 13.8, "partly_crystallised": false, "strongest_bragg_peak_of_the_cations": 0.173, "barriers_ev": {"electrons": 0.923, "holes": 1.551}, "r2scan_gap_at_one_k_point_ev": 3.038, "largest_force_left_ev_angstrom": 0.075, "structure_from_learned_potential": {"lattice_angstrom": [[9.228, 5.328, 0.0], [-9.228, 5.328, 0.0], [0.0, 0.0, 45.48]], "sites_fractional": [["Si", 0.9947, 0.5043, 0.6011], ["Si", 0.1782, 0.8427, 0.6038], ["Si", 0.9998, 0.0035, 0.6034], ["Si", 0.1649, 0.3382, 0.6038], ["Si", 0.3297, 0.6597, 0.6001], ["Si", 0.3338, 0.1654, 0.6009], ["Si", 0.498, 0.4957, 0.603], ["Si", 0.6637, 0.8365, 0.6028], ["Si", 0.4987, 0.0048, 0.6028], ["Si", 0.662, 0.3292, 0.602], ["Si", 0.8336, 0.6655, 0.6038], ["Si", 0.8253, 0.1687, 0.6031], ["C", 0.1656, 0.6688, 0.5891], ["C", 0.3352, 0.0024, 0.587], ["C", 0.166, 0.1702, 0.5898], ["C", 0.3325, 0.4968, 0.5878], ["C", 0.4955, 0.8334, 0.5895], ["C", 0.4991, 0.3321, 0.5881], ["C", 0.6666, 0.6685, 0.5902], ["C", 0.8324, 0.0034, 0.5896], ["C", 0.6636, 0.1661, 0.5875], ["C", 0.8277, 0.4989, 0.5882], ["C", 0.0031, 0.8356, 0.5907], ["C", 0.9961, 0.3353, 0.5898], ["Si", 0.1664, 0.6675, 0.5471], ["Si", 0.3338, 0.0003, 0.5465], ["Si", 0.1664, 0.1675, 0.5476], ["Si", 0.3332, 0.4988, 0.5468], ["Si", 0.4993, 0.8336, 0.5473], ["Si", 0.5, 0.333, 0.5469], ["Si", 0.6669, 0.667, 0.5479], ["Si", 0.8333, 0.0007, 0.5476], ["Si", 0.6659, 0.1664, 0.5467], ["Si", 0.8318, 0.4996, 0.5469], ["Si", 0.0007, 0.8338, 0.5481], ["Si", 0.9991, 0.3333, 0.5475], ["C", 0.1667, 0.5, 0.5335], ["C", 0.3333, 0.8333, 0.5335], ["C", 0.1667, 1.0, 0.5335], ["C", 0.3333, 0.3333, 0.5335], ["C", 0.5, 0.6667, 0.5335], ["C", 0.5, 0.1667, 0.5335], ["C", 0.6667, 0.5, 0.5335], ["C", 0.8333, 0.8333, 0.5335], ["C", 0.6667, 1.0, 0.5335], ["C", 0.8333, 0.3333, 0.5335], ["C", 0.0, 0.6667, 0.5335], ["C", 0.0, 0.1667, 0.5335], ["Si", 0.1667, 0.5, 0.4918], ["Si", 0.3333, 0.8333, 0.4918], ["Si", 0.1667, 1.0, 0.4918], ["Si", 0.3333, 0.3333, 0.4918], ["Si", 0.5, 0.6667, 0.4918], ["Si", 0.5, 0.1667, 0.4918], ["Si", 0.6667, 0.5, 0.4918], ["Si", 0.8333, 0.8333, 0.4918], ["Si", 0.6667, 1.0, 0.4918], ["Si", 0.8333, 0.3333, 0.4918], ["Si", 0.0, 0.6667, 0.4918], ["Si", 0.0, 0.1667, 0.4918], ["C", 0.1667, 0.6667, 0.478], ["C", 0.3333, 0.0, 0.478], ["C", 0.1667, 0.1667, 0.478], ["C", 0.3333, 0.5, 0.478], ["C", 0.5, 0.8333, 0.478], ["C", 0.5, 0.3333, 0.478], ["C", 0.6667, 0.6667, 0.478], ["C", 0.8333, 0.0, 0.478], ["C", 0.6667, 0.1667, 0.478], ["C", 0.8333, 0.5, 0.478], ["C", 0.0, 0.8333, 0.478], ["C", 0.0, 0.3333, 0.478], ["Si", 0.1667, 0.6667, 0.4365], ["Si", 0.3333, 0.0, 0.4365], ["Si", 0.1667, 0.1667, 0.4365], ["Si", 0.3333, 0.5, 0.4365], ["Si", 0.5, 0.8333, 0.4365], ["Si", 0.5, 0.3333, 0.4365], ["Si", 0.6667, 0.6667, 0.4365], ["Si", 0.8333, 0.0, 0.4365], ["Si", 0.6667, 0.1667, 0.4365], ["Si", 0.8333, 0.5, 0.4365], ["Si", 0.0, 0.8333, 0.4365], ["Si", 0.0, 0.3333, 0.4365], ["C", 1.0, 0.5, 0.4227], ["C", 0.1667, 0.8333, 0.4227], ["C", 0.0, 0.0, 0.4227], ["C", 0.1667, 0.3333, 0.4227], ["C", 0.3333, 0.6667, 0.4227], ["C", 0.3333, 0.1667, 0.4227], ["C", 0.5, 0.5, 0.4227], ["C", 0.6667, 0.8333, 0.4227], ["C", 0.5, 1.0, 0.4227], ["C", 0.6667, 0.3333, 0.4227], ["C", 0.8333, 0.6667, 0.4227], ["C", 0.8333, 0.1667, 0.4227], ["Si", 1.0, 0.5, 0.3811], ["Si", 0.1667, 0.8333, 0.3811], ["Si", 0.0, 0.0, 0.3811], ["Si", 0.1667, 0.3333, 0.3811], ["Si", 0.3333, 0.6667, 0.3811], ["Si", 0.3333, 0.1667, 0.3811], ["Si", 0.5, 0.5, 0.3811], ["Si", 0.6667, 0.8333, 0.3811], ["Si", 0.5, 1.0, 0.3811], ["Si", 0.6667, 0.3333, 0.3811], ["Si", 0.8333, 0.6667, 0.3811], ["Si", 0.8333, 0.1667, 0.3811], ["C", 0.1667, 0.6667, 0.3672], ["C", 0.3333, 0.0, 0.3672], ["C", 0.1667, 0.1667, 0.3672], ["C", 0.3333, 0.5, 0.3672], ["C", 0.5, 0.8333, 0.3672], ["C", 0.5, 0.3333, 0.3672], ["C", 0.6667, 0.6667, 0.3672], ["C", 0.8333, 0.0, 0.3672], ["C", 0.6667, 0.1667, 0.3672], ["C", 0.8333, 0.5, 0.3672], ["C", 0.0, 0.8333, 0.3672], ["C", 0.0, 0.3333, 0.3672], ["H", 0.1667, 0.6667, 0.3437], ["H", 0.3333, 0.0, 0.3437], ["H", 0.1667, 0.1667, 0.3437], ["H", 0.3333, 0.5, 0.3437], ["H", 0.5, 0.8333, 0.3437], ["H", 0.5, 0.3333, 0.3437], ["H", 0.6667, 0.6667, 0.3437], ["H", 0.8333, 0.0, 0.3437], ["H", 0.6667, 0.1667, 0.3437], ["H", 0.8333, 0.5, 0.3437], ["H", 0.0, 0.8333, 0.3437], ["H", 0.0, 0.3333, 0.3437], ["Si", 0.0008, 0.4978, 0.9983], ["Si", 0.17, 0.8386, 0.9997], ["Si", 0.9962, 0.0024, 0.0014], ["Si", 0.1608, 0.3358, 0.9986], ["Si", 0.3321, 0.6672, 0.0022], ["Si", 0.3283, 0.1703, 0.9987], ["Si", 0.4932, 0.5078, 0.9988], ["Si", 0.6698, 0.8403, 0.0004], ["Si", 0.5022, 0.0074, 0.001], ["Si", 0.667, 0.3331, 0.0022], ["Si", 0.8323, 0.6655, 0.999], ["Si", 0.8332, 0.1647, 0.0019], ["C", 0.1649, 0.669, 0.0134], ["C", 0.3335, 0.0054, 0.0137], ["C", 0.1641, 0.1698, 0.0133], ["C", 0.3281, 0.4991, 0.0149], ["C", 0.5009, 0.8375, 0.0136], ["C", 0.4987, 0.3382, 0.0121], ["C", 0.6668, 0.67, 0.0128], ["C", 0.8325, 0.0003, 0.0162], ["C", 0.6685, 0.1692, 0.0153], ["C", 0.8345, 0.501, 0.0133], ["C", 0.9996, 0.8345, 0.0127], ["C", 0.9974, 0.334, 0.0143], ["Si", 0.1659, 0.6667, 0.0551], ["Si", 0.3331, 0.001, 0.0552], ["Si", 0.1664, 0.1676, 0.055], ["Si", 0.3322, 0.4991, 0.0556], ["Si", 0.5005, 0.8342, 0.0554], ["Si", 0.4993, 0.3343, 0.0548], ["Si", 0.6668, 0.6673, 0.0548], ["Si", 0.8332, 0.9999, 0.0565], ["Si", 0.6673, 0.1672, 0.0562], ["Si", 0.834, 0.5002, 0.0551], ["Si", 0.9998, 0.8333, 0.0549], ["Si", 0.9999, 0.3338, 0.0553], ["C", 0.1667, 0.5, 0.0691], ["C", 0.3333, 0.8333, 0.0691], ["C", 0.1667, 1.0, 0.0691], ["C", 0.3333, 0.3333, 0.0691], ["C", 0.5, 0.6667, 0.0691], ["C", 0.5, 0.1667, 0.0691], ["C", 0.6667, 0.5, 0.0691], ["C", 0.8333, 0.8333, 0.0691], ["C", 0.6667, 1.0, 0.0691], ["C", 0.8333, 0.3333, 0.0691], ["C", 0.0, 0.6667, 0.0691], ["C", 0.0, 0.1667, 0.0691], ["Si", 0.1667, 0.5, 0.1107], ["Si", 0.3333, 0.8333, 0.1107], ["Si", 0.1667, 1.0, 0.1107], ["Si", 0.3333, 0.3333, 0.1107], ["Si", 0.5, 0.6667, 0.1107], ["Si", 0.5, 0.1667, 0.1107], ["Si", 0.6667, 0.5, 0.1107], ["Si", 0.8333, 0.8333, 0.1107], ["Si", 0.6667, 1.0, 0.1107], ["Si", 0.8333, 0.3333, 0.1107], ["Si", 0.0, 0.6667, 0.1107], ["Si", 0.0, 0.1667, 0.1107], ["C", 0.1667, 0.6667, 0.1246], ["C", 0.3333, 0.0, 0.1246], ["C", 0.1667, 0.1667, 0.1246], ["C", 0.3333, 0.5, 0.1246], ["C", 0.5, 0.8333, 0.1246], ["C", 0.5, 0.3333, 0.1246], ["C", 0.6667, 0.6667, 0.1246], ["C", 0.8333, 0.0, 0.1246], ["C", 0.6667, 0.1667, 0.1246], ["C", 0.8333, 0.5, 0.1246], ["C", 0.0, 0.8333, 0.1246], ["C", 0.0, 0.3333, 0.1246], ["Si", 0.1667, 0.6667, 0.1661], ["Si", 0.3333, 0.0, 0.1661], ["Si", 0.1667, 0.1667, 0.1661], ["Si", 0.3333, 0.5, 0.1661], ["Si", 0.5, 0.8333, 0.1661], ["Si", 0.5, 0.3333, 0.1661], ["Si", 0.6667, 0.6667, 0.1661], ["Si", 0.8333, 0.0, 0.1661], ["Si", 0.6667, 0.1667, 0.1661], ["Si", 0.8333, 0.5, 0.1661], ["Si", 0.0, 0.8333, 0.1661], ["Si", 0.0, 0.3333, 0.1661], ["C", 1.0, 0.5, 0.1798], ["C", 0.1667, 0.8333, 0.1798], ["C", 0.0, 0.0, 0.1798], ["C", 0.1667, 0.3333, 0.1798], ["C", 0.3333, 0.6667, 0.1798], ["C", 0.3333, 0.1667, 0.1798], ["C", 0.5, 0.5, 0.1798], ["C", 0.6667, 0.8333, 0.1798], ["C", 0.5, 1.0, 0.1798], ["C", 0.6667, 0.3333, 0.1798], ["C", 0.8333, 0.6667, 0.1798], ["C", 0.8333, 0.1667, 0.1798], ["Si", 1.0, 0.5, 0.2214], ["Si", 0.1667, 0.8333, 0.2214], ["Si", 0.0, 0.0, 0.2214], ["Si", 0.1667, 0.3333, 0.2214], ["Si", 0.3333, 0.6667, 0.2214], ["Si", 0.3333, 0.1667, 0.2214], ["Si", 0.5, 0.5, 0.2214], ["Si", 0.6667, 0.8333, 0.2214], ["Si", 0.5, 1.0, 0.2214], ["Si", 0.6667, 0.3333, 0.2214], ["Si", 0.8333, 0.6667, 0.2214], ["Si", 0.8333, 0.1667, 0.2214], ["C", 0.1667, 0.6667, 0.2353], ["C", 0.3333, 0.0, 0.2353], ["C", 0.1667, 0.1667, 0.2353], ["C", 0.3333, 0.5, 0.2353], ["C", 0.5, 0.8333, 0.2353], ["C", 0.5, 0.3333, 0.2353], ["C", 0.6667, 0.6667, 0.2353], ["C", 0.8333, 0.0, 0.2353], ["C", 0.6667, 0.1667, 0.2353], ["C", 0.8333, 0.5, 0.2353], ["C", 0.0, 0.8333, 0.2353], ["C", 0.0, 0.3333, 0.2353], ["H", 0.1667, 0.6667, 0.2588], ["H", 0.3333, 0.0, 0.2588], ["H", 0.1667, 0.1667, 0.2588], ["H", 0.3333, 0.5, 0.2588], ["H", 0.5, 0.8333, 0.2588], ["H", 0.5, 0.3333, 0.2588], ["H", 0.6667, 0.6667, 0.2588], ["H", 0.8333, 0.0, 0.2588], ["H", 0.6667, 0.1667, 0.2588], ["H", 0.8333, 0.5, 0.2588], ["H", 0.0, 0.8333, 0.2588], ["H", 0.0, 0.3333, 0.2588], ["B", 0.3048, 0.7053, 0.9095], ["B", 0.3655, 0.3379, 0.8885], ["O", 0.3691, 0.7808, 0.8338], ["O", 0.4305, 0.7987, 0.7677], ["O", 0.0707, 0.5915, 0.7947], ["N", 0.2055, 0.5268, 0.683], ["N", 0.1055, 0.8685, 0.8547], ["O", 0.5306, 0.3534, 0.7143], ["O", 0.7289, 0.4169, 0.8129], ["O", 0.6033, 0.1745, 0.9209], ["B", 0.735, 0.2131, 0.7812], ["B", 0.0693, 0.4078, 0.9479], ["O", 0.736, 0.5206, 0.7664], ["Y", 0.3388, 0.0281, 0.9327], ["N", 0.5796, 0.7204, 0.741], ["O", 0.6545, 0.8385, 0.8087], ["B", 0.7346, 0.5312, 0.8277], ["O", 0.3417, 0.6624, 0.9665], ["O", 0.6566, 0.309, 0.6387], ["O", 0.8278, 0.1355, 0.9661], ["Y", 0.8233, 0.8404, 0.667], ["B", 0.0069, 0.447, 0.7868], ["O", 0.1201, 0.9432, 0.9094], ["N", 0.8431, 0.6375, 0.9007], ["O", 0.794, 0.7672, 0.8686], ["O", 0.0922, 0.9804, 0.7022], ["N", 0.0817, 0.3654, 0.7936], ["B", 0.463, 0.7564, 0.7418], ["N", 0.5756, 0.6702, 0.6837], ["O", 0.6595, 0.8491, 0.6385], ["N", 0.0092, 0.4896, 0.9604], ["B", 0.2527, 0.5919, 0.7108], ["O", 0.9826, 0.5202, 0.6375], ["O", 0.8177, 0.6962, 0.7048], ["O", 0.3667, 0.8522, 0.9132], ["N", 0.9039, 0.5411, 0.6854], ["O", 0.6201, 0.143, 0.7626], ["B", 0.1131, 0.9115, 0.8818], ["N", 0.1617, 0.3572, 0.6418], ["N", 0.8402, 0.6515, 0.642], ["Y", 0.5205, 0.1416, 0.7182], ["Y", 0.5067, 0.683, 0.8408], ["O", 0.0515, 0.375, 0.9156], ["O", 0.9951, 0.2136, 0.7023], ["O", 0.8156, 0.9602, 0.705], ["O", 0.4928, 0.4718, 0.6379], ["Y", 0.0222, 0.675, 0.9344], ["O", 0.5658, 0.805, 0.8829], ["O", 0.6972, 0.8753, 0.9641], ["B", 0.7737, 0.4437, 0.7832], ["O", 0.6757, 0.1894, 0.6823], ["O", 0.1851, 0.2898, 0.8302], ["N", 0.2139, 0.2289, 0.8825], ["B", 0.9139, 0.5824, 0.655], ["N", 0.3362, 0.0302, 0.6839], ["Y", 0.2002, 0.7414, 0.754], ["Y", 0.9285, 0.2355, 0.8305], ["O", 0.8466, 0.0215, 0.9236], ["Y", 0.1852, 0.1729, 0.6684], ["B", 0.8375, 0.0076, 0.9549], ["B", 0.9015, 0.0901, 0.7177], ["O", 0.6429, 0.6789, 0.9133], ["O", 0.6356, 0.5721, 0.825], ["B", 0.233, 0.5012, 0.6543], ["O", 0.3525, 0.5153, 0.8057], ["O", 0.3854, 0.4448, 0.8649], ["N", 0.1424, 0.3405, 0.9612], ["B", 0.9119, 0.6417, 0.7078], ["Y", 0.141, 0.2961, 0.7452], ["N", 0.2583, 0.9431, 0.7909], ["Y", 0.0888, 0.1721, 0.9267], ["Y", 0.5648, 0.566, 0.7772], ["N", 0.8559, 0.3662, 0.7767], ["O", 0.8594, 0.5984, 0.8458], ["Y", 0.1427, 0.6795, 0.8423], ["N", 0.2824, 0.9885, 0.7363], ["N", 0.5205, 0.0401, 0.9639], ["B", 0.3479, 0.0149, 0.6516], ["B", 0.762, 0.7114, 0.8969], ["O", 0.9692, 0.0063, 0.9653], ["Y", 0.9223, 0.8744, 0.7406], ["B", 0.5825, 0.6906, 0.712], ["B", 0.4047, 0.5977, 0.9502], ["O", 0.8316, 0.6468, 0.963], ["O", 0.7937, 0.1777, 0.6389], ["B", 0.2167, 0.4061, 0.8081], ["O", 0.3208, 0.6314, 0.6365], ["N", 0.4819, 0.5304, 0.9616], ["B", 0.237, 0.0107, 0.7647], ["O", 0.3927, 0.3806, 0.754], ["O", 0.0006, 0.0117, 0.6397], ["Y", 0.4607, 0.7978, 0.6682], ["O", 0.1774, 0.5196, 0.7365], ["O", 0.3307, 0.1411, 0.637], ["N", 0.5018, 0.0298, 0.6415], ["N", 0.1627, 0.6265, 0.8964], ["B", 0.8561, 0.6752, 0.8694], ["O", 0.3121, 0.1672, 0.9627], ["O", 0.149, 0.0765, 0.7673], ["O", 0.8733, 0.8462, 0.791], ["B", 0.2506, 0.3198, 0.8576], ["B", 0.5296, 0.7014, 0.9036], ["Y", 0.6335, 0.4814, 0.9362], ["B", 0.2297, 0.9923, 0.7065], ["B", 0.6479, 0.1695, 0.6515], ["O", 0.0023, 0.6977, 0.7315], ["B", 0.606, 0.1806, 0.9509], ["O", 0.1782, 0.8473, 0.9634], ["O", 0.2875, 0.3024, 0.7081], ["Y", 0.6338, 0.4845, 0.6723], ["Y", 0.9508, 0.3546, 0.6741], ["Y", 0.4833, 0.9559, 0.8005], ["Y", 0.0945, 0.9934, 0.8136], ["B", 0.8022, 0.901, 0.8078], ["O", 0.9218, 0.0927, 0.7475], ["O", 0.896, 0.0209, 0.8251], ["N", 0.3982, 0.6386, 0.9189], ["O", 0.4626, 0.3394, 0.9062], ["B", 0.4071, 0.3475, 0.7253], ["O", 0.6635, 0.3164, 0.9648], ["O", 0.7205, 0.1462, 0.8082], ["N", 0.3738, 0.7417, 0.7162], ["B", 0.0829, 0.4705, 0.8918], ["O", 0.2277, 0.8729, 0.6389], ["O", 0.0351, 0.4208, 0.8636], ["Y", 0.6129, 0.9655, 0.9242]]}, "structure_after_r2scan": {"lattice_angstrom": [[9.228, 5.328, 0.0], [-9.228, 5.328, 0.0], [0.0, 0.0, 45.48]], "sites_fractional": [["Si", 0.9967, 0.5025, 0.6008], ["Si", 0.1803, 0.8404, 0.6035], ["Si", 0.0007, 0.0018, 0.6035], ["Si", 0.1661, 0.3376, 0.6035], ["Si", 0.3315, 0.6592, 0.5999], ["Si", 0.3352, 0.163, 0.602], ["Si", 0.4992, 0.4936, 0.6031], ["Si", 0.664, 0.8343, 0.603], ["Si", 0.5014, 0.0033, 0.602], ["Si", 0.6643, 0.3279, 0.6018], ["Si", 0.8353, 0.6633, 0.6037], ["Si", 0.8275, 0.1671, 0.6022], ["C", 0.167, 0.6671, 0.5888], ["C", 0.3366, 0.0017, 0.5869], ["C", 0.1677, 0.1687, 0.5902], ["C", 0.3344, 0.4961, 0.5877], ["C", 0.4971, 0.832, 0.5891], ["C", 0.5, 0.3298, 0.5883], ["C", 0.6677, 0.6667, 0.5903], ["C", 0.8333, 0.0012, 0.5895], ["C", 0.6658, 0.1654, 0.587], ["C", 0.8296, 0.4974, 0.588], ["C", 0.0045, 0.8343, 0.5908], ["C", 0.9977, 0.3339, 0.5893], ["Si", 0.1666, 0.6672, 0.5471], ["Si", 0.334, 0.0004, 0.5466], ["Si", 0.167, 0.1673, 0.5478], ["Si", 0.3336, 0.4986, 0.5469], ["Si", 0.4995, 0.8333, 0.5472], ["Si", 0.4999, 0.3323, 0.5471], ["Si", 0.667, 0.6666, 0.548], ["Si", 0.8333, 0.0002, 0.5476], ["Si", 0.6661, 0.1664, 0.5465], ["Si", 0.832, 0.4992, 0.5469], ["Si", 0.0011, 0.8336, 0.5482], ["Si", 0.9994, 0.3331, 0.5474], ["C", 0.1667, 0.5, 0.5335], ["C", 0.3333, 0.8333, 0.5335], ["C", 0.1667, 1.0, 0.5335], ["C", 0.3333, 0.3333, 0.5335], ["C", 0.5, 0.6667, 0.5335], ["C", 0.5, 0.1667, 0.5335], ["C", 0.6667, 0.5, 0.5335], ["C", 0.8333, 0.8333, 0.5335], ["C", 0.6667, 1.0, 0.5335], ["C", 0.8333, 0.3333, 0.5335], ["C", 0.0, 0.6667, 0.5335], ["C", 0.0, 0.1667, 0.5335], ["Si", 0.1667, 0.5, 0.4918], ["Si", 0.3333, 0.8333, 0.4918], ["Si", 0.1667, 1.0, 0.4918], ["Si", 0.3333, 0.3333, 0.4918], ["Si", 0.5, 0.6667, 0.4918], ["Si", 0.5, 0.1667, 0.4918], ["Si", 0.6667, 0.5, 0.4918], ["Si", 0.8333, 0.8333, 0.4918], ["Si", 0.6667, 1.0, 0.4918], ["Si", 0.8333, 0.3333, 0.4918], ["Si", 0.0, 0.6667, 0.4918], ["Si", 0.0, 0.1667, 0.4918], ["C", 0.1667, 0.6667, 0.478], ["C", 0.3333, 0.0, 0.478], ["C", 0.1667, 0.1667, 0.478], ["C", 0.3333, 0.5, 0.478], ["C", 0.5, 0.8333, 0.478], ["C", 0.5, 0.3333, 0.478], ["C", 0.6667, 0.6667, 0.478], ["C", 0.8333, 0.0, 0.478], ["C", 0.6667, 0.1667, 0.478], ["C", 0.8333, 0.5, 0.478], ["C", 0.0, 0.8333, 0.478], ["C", 0.0, 0.3333, 0.478], ["Si", 0.1667, 0.6667, 0.4365], ["Si", 0.3333, 0.0, 0.4365], ["Si", 0.1667, 0.1667, 0.4365], ["Si", 0.3333, 0.5, 0.4365], ["Si", 0.5, 0.8333, 0.4365], ["Si", 0.5, 0.3333, 0.4365], ["Si", 0.6667, 0.6667, 0.4365], ["Si", 0.8333, 0.0, 0.4365], ["Si", 0.6667, 0.1667, 0.4365], ["Si", 0.8333, 0.5, 0.4365], ["Si", 0.0, 0.8333, 0.4365], ["Si", 0.0, 0.3333, 0.4365], ["C", 1.0, 0.5, 0.4227], ["C", 0.1667, 0.8333, 0.4227], ["C", 0.0, 0.0, 0.4227], ["C", 0.1667, 0.3333, 0.4227], ["C", 0.3333, 0.6667, 0.4227], ["C", 0.3333, 0.1667, 0.4227], ["C", 0.5, 0.5, 0.4227], ["C", 0.6667, 0.8333, 0.4227], ["C", 0.5, 1.0, 0.4227], ["C", 0.6667, 0.3333, 0.4227], ["C", 0.8333, 0.6667, 0.4227], ["C", 0.8333, 0.1667, 0.4227], ["Si", 1.0, 0.5, 0.3811], ["Si", 0.1667, 0.8333, 0.3811], ["Si", 0.0, 0.0, 0.3811], ["Si", 0.1667, 0.3333, 0.3811], ["Si", 0.3333, 0.6667, 0.3811], ["Si", 0.3333, 0.1667, 0.3811], ["Si", 0.5, 0.5, 0.3811], ["Si", 0.6667, 0.8333, 0.3811], ["Si", 0.5, 1.0, 0.3811], ["Si", 0.6667, 0.3333, 0.3811], ["Si", 0.8333, 0.6667, 0.3811], ["Si", 0.8333, 0.1667, 0.3811], ["C", 0.1667, 0.6667, 0.3672], ["C", 0.3333, 0.0, 0.3672], ["C", 0.1667, 0.1667, 0.3672], ["C", 0.3333, 0.5, 0.3672], ["C", 0.5, 0.8333, 0.3672], ["C", 0.5, 0.3333, 0.3672], ["C", 0.6667, 0.6667, 0.3672], ["C", 0.8333, 0.0, 0.3672], ["C", 0.6667, 0.1667, 0.3672], ["C", 0.8333, 0.5, 0.3672], ["C", 0.0, 0.8333, 0.3672], ["C", 0.0, 0.3333, 0.3672], ["H", 0.1667, 0.6667, 0.3437], ["H", 0.3333, 0.0, 0.3437], ["H", 0.1667, 0.1667, 0.3437], ["H", 0.3333, 0.5, 0.3437], ["H", 0.5, 0.8333, 0.3437], ["H", 0.5, 0.3333, 0.3437], ["H", 0.6667, 0.6667, 0.3437], ["H", 0.8333, 0.0, 0.3437], ["H", 0.6667, 0.1667, 0.3437], ["H", 0.8333, 0.5, 0.3437], ["H", 0.0, 0.8333, 0.3437], ["H", 0.0, 0.3333, 0.3437], ["Si", 0.0013, 0.4959, 0.9982], ["Si", 0.1703, 0.8368, 0.9996], ["Si", 0.9962, 0.0002, 0.0018], ["Si", 0.1615, 0.3343, 0.9991], ["Si", 0.3329, 0.6658, 0.0019], ["Si", 0.3263, 0.1669, 0.9984], ["Si", 0.494, 0.5061, 0.9988], ["Si", 0.6699, 0.838, 0.0005], ["Si", 0.5013, 0.0046, 0.001], ["Si", 0.6669, 0.3297, 0.002], ["Si", 0.8336, 0.664, 0.999], ["Si", 0.8333, 0.1628, 0.0019], ["C", 0.1657, 0.6674, 0.0132], ["C", 0.3332, 0.0035, 0.0137], ["C", 0.164, 0.168, 0.0135], ["C", 0.3292, 0.4983, 0.0148], ["C", 0.5009, 0.8354, 0.0136], ["C", 0.4984, 0.3355, 0.0116], ["C", 0.6675, 0.6682, 0.0127], ["C", 0.8324, 0.9986, 0.0163], ["C", 0.6683, 0.1668, 0.0153], ["C", 0.8342, 0.4985, 0.0131], ["C", 0.0001, 0.8329, 0.0128], ["C", 0.9972, 0.332, 0.0144], ["Si", 0.166, 0.6664, 0.055], ["Si", 0.333, 0.0006, 0.0552], ["Si", 0.1663, 0.1672, 0.0551], ["Si", 0.3322, 0.499, 0.0556], ["Si", 0.5004, 0.8339, 0.0554], ["Si", 0.4992, 0.3338, 0.0546], ["Si", 0.667, 0.667, 0.0548], ["Si", 0.8331, 0.9996, 0.0565], ["Si", 0.6673, 0.1668, 0.0561], ["Si", 0.834, 0.4996, 0.055], ["Si", 0.9999, 0.833, 0.055], ["Si", 0.9996, 0.3334, 0.0554], ["C", 0.1667, 0.5, 0.0691], ["C", 0.3333, 0.8333, 0.0691], ["C", 0.1667, 1.0, 0.0691], ["C", 0.3333, 0.3333, 0.0691], ["C", 0.5, 0.6667, 0.0691], ["C", 0.5, 0.1667, 0.0691], ["C", 0.6667, 0.5, 0.0691], ["C", 0.8333, 0.8333, 0.0691], ["C", 0.6667, 1.0, 0.0691], ["C", 0.8333, 0.3333, 0.0691], ["C", 0.0, 0.6667, 0.0691], ["C", 0.0, 0.1667, 0.0691], ["Si", 0.1667, 0.5, 0.1107], ["Si", 0.3333, 0.8333, 0.1107], ["Si", 0.1667, 1.0, 0.1107], ["Si", 0.3333, 0.3333, 0.1107], ["Si", 0.5, 0.6667, 0.1107], ["Si", 0.5, 0.1667, 0.1107], ["Si", 0.6667, 0.5, 0.1107], ["Si", 0.8333, 0.8333, 0.1107], ["Si", 0.6667, 1.0, 0.1107], ["Si", 0.8333, 0.3333, 0.1107], ["Si", 0.0, 0.6667, 0.1107], ["Si", 0.0, 0.1667, 0.1107], ["C", 0.1667, 0.6667, 0.1246], ["C", 0.3333, 0.0, 0.1246], ["C", 0.1667, 0.1667, 0.1246], ["C", 0.3333, 0.5, 0.1246], ["C", 0.5, 0.8333, 0.1246], ["C", 0.5, 0.3333, 0.1246], ["C", 0.6667, 0.6667, 0.1246], ["C", 0.8333, 0.0, 0.1246], ["C", 0.6667, 0.1667, 0.1246], ["C", 0.8333, 0.5, 0.1246], ["C", 0.0, 0.8333, 0.1246], ["C", 0.0, 0.3333, 0.1246], ["Si", 0.1667, 0.6667, 0.1661], ["Si", 0.3333, 0.0, 0.1661], ["Si", 0.1667, 0.1667, 0.1661], ["Si", 0.3333, 0.5, 0.1661], ["Si", 0.5, 0.8333, 0.1661], ["Si", 0.5, 0.3333, 0.1661], ["Si", 0.6667, 0.6667, 0.1661], ["Si", 0.8333, 0.0, 0.1661], ["Si", 0.6667, 0.1667, 0.1661], ["Si", 0.8333, 0.5, 0.1661], ["Si", 0.0, 0.8333, 0.1661], ["Si", 0.0, 0.3333, 0.1661], ["C", 1.0, 0.5, 0.1798], ["C", 0.1667, 0.8333, 0.1798], ["C", 0.0, 0.0, 0.1798], ["C", 0.1667, 0.3333, 0.1798], ["C", 0.3333, 0.6667, 0.1798], ["C", 0.3333, 0.1667, 0.1798], ["C", 0.5, 0.5, 0.1798], ["C", 0.6667, 0.8333, 0.1798], ["C", 0.5, 1.0, 0.1798], ["C", 0.6667, 0.3333, 0.1798], ["C", 0.8333, 0.6667, 0.1798], ["C", 0.8333, 0.1667, 0.1798], ["Si", 1.0, 0.5, 0.2214], ["Si", 0.1667, 0.8333, 0.2214], ["Si", 0.0, 0.0, 0.2214], ["Si", 0.1667, 0.3333, 0.2214], ["Si", 0.3333, 0.6667, 0.2214], ["Si", 0.3333, 0.1667, 0.2214], ["Si", 0.5, 0.5, 0.2214], ["Si", 0.6667, 0.8333, 0.2214], ["Si", 0.5, 1.0, 0.2214], ["Si", 0.6667, 0.3333, 0.2214], ["Si", 0.8333, 0.6667, 0.2214], ["Si", 0.8333, 0.1667, 0.2214], ["C", 0.1667, 0.6667, 0.2353], ["C", 0.3333, 0.0, 0.2353], ["C", 0.1667, 0.1667, 0.2353], ["C", 0.3333, 0.5, 0.2353], ["C", 0.5, 0.8333, 0.2353], ["C", 0.5, 0.3333, 0.2353], ["C", 0.6667, 0.6667, 0.2353], ["C", 0.8333, 0.0, 0.2353], ["C", 0.6667, 0.1667, 0.2353], ["C", 0.8333, 0.5, 0.2353], ["C", 0.0, 0.8333, 0.2353], ["C", 0.0, 0.3333, 0.2353], ["H", 0.1667, 0.6667, 0.2588], ["H", 0.3333, 0.0, 0.2588], ["H", 0.1667, 0.1667, 0.2588], ["H", 0.3333, 0.5, 0.2588], ["H", 0.5, 0.8333, 0.2588], ["H", 0.5, 0.3333, 0.2588], ["H", 0.6667, 0.6667, 0.2588], ["H", 0.8333, 0.0, 0.2588], ["H", 0.6667, 0.1667, 0.2588], ["H", 0.8333, 0.5, 0.2588], ["H", 0.0, 0.8333, 0.2588], ["H", 0.0, 0.3333, 0.2588], ["B", 0.3084, 0.7013, 0.9092], ["B", 0.3744, 0.3239, 0.8904], ["O", 0.3848, 0.7616, 0.8338], ["O", 0.4378, 0.7773, 0.7692], ["O", 0.085, 0.5754, 0.795], ["N", 0.2154, 0.5301, 0.6826], ["N", 0.1232, 0.8599, 0.8537], ["O", 0.5438, 0.3394, 0.7137], ["O", 0.7508, 0.3984, 0.8131], ["O", 0.6115, 0.165, 0.9207], ["B", 0.7545, 0.1935, 0.7809], ["B", 0.0703, 0.4037, 0.948], ["O", 0.7496, 0.4963, 0.7663], ["Y", 0.3448, 0.0287, 0.932], ["N", 0.593, 0.7112, 0.7412], ["O", 0.6733, 0.8184, 0.8083], ["B", 0.7483, 0.5094, 0.8273], ["O", 0.3439, 0.6598, 0.9661], ["O", 0.662, 0.3076, 0.6385], ["O", 0.8281, 0.132, 0.9661], ["Y", 0.8223, 0.833, 0.6667], ["B", 0.026, 0.4312, 0.787], ["O", 0.1234, 0.9265, 0.9086], ["N", 0.8445, 0.6275, 0.9006], ["O", 0.7849, 0.7412, 0.8666], ["O", 0.1176, 0.9854, 0.7018], ["N", 0.1044, 0.3532, 0.794], ["B", 0.475, 0.7435, 0.7429], ["N", 0.584, 0.6646, 0.6835], ["O", 0.6578, 0.8449, 0.6387], ["N", 0.0117, 0.4873, 0.9602], ["B", 0.2634, 0.5867, 0.7109], ["O", 0.9861, 0.5165, 0.6372], ["O", 0.8334, 0.6985, 0.7049], ["O", 0.3679, 0.8485, 0.9124], ["N", 0.9087, 0.536, 0.685], ["O", 0.64, 0.1259, 0.7622], ["B", 0.1238, 0.8995, 0.8808], ["N", 0.1633, 0.3581, 0.6414], ["N", 0.8417, 0.646, 0.6418], ["Y", 0.5383, 0.1296, 0.7186], ["Y", 0.5289, 0.6681, 0.8413], ["O", 0.0537, 0.3675, 0.9158], ["O", 0.0119, 0.2129, 0.7013], ["O", 0.8329, 0.9599, 0.7049], ["O", 0.4936, 0.4674, 0.638], ["Y", 0.0282, 0.6747, 0.9342], ["O", 0.5745, 0.8016, 0.8828], ["O", 0.6974, 0.8716, 0.964], ["B", 0.7924, 0.4237, 0.7831], ["O", 0.6861, 0.1852, 0.6815], ["O", 0.2048, 0.2754, 0.8308], ["N", 0.2228, 0.2201, 0.8841], ["B", 0.9168, 0.5779, 0.6547], ["N", 0.3539, 0.0071, 0.684], ["Y", 0.2111, 0.7302, 0.7546], ["Y", 0.9459, 0.2222, 0.8307], ["O", 0.8493, 0.0189, 0.9236], ["Y", 0.1841, 0.1742, 0.6682], ["B", 0.8384, 0.0051, 0.9551], ["B", 0.9194, 0.0901, 0.7173], ["O", 0.6405, 0.6634, 0.9121], ["O", 0.6481, 0.5475, 0.8237], ["B", 0.2389, 0.5023, 0.6538], ["O", 0.3746, 0.5001, 0.8064], ["O", 0.4024, 0.4296, 0.8661], ["N", 0.1435, 0.3378, 0.9617], ["B", 0.9227, 0.6384, 0.7075], ["Y", 0.1619, 0.2942, 0.7447], ["N", 0.2788, 0.9338, 0.7906], ["Y", 0.0939, 0.1663, 0.9284], ["Y", 0.585, 0.5547, 0.7763], ["N", 0.8759, 0.3471, 0.7768], ["O", 0.8682, 0.5796, 0.8467], ["Y", 0.159, 0.6675, 0.8422], ["N", 0.2999, 0.9775, 0.736], ["N", 0.519, 0.0344, 0.9637], ["B", 0.3569, 0.0065, 0.6515], ["B", 0.7597, 0.6958, 0.8959], ["O", 0.969, 0.0027, 0.9656], ["Y", 0.9487, 0.8776, 0.7396], ["B", 0.5922, 0.6836, 0.7119], ["B", 0.4073, 0.595, 0.95], ["O", 0.836, 0.6456, 0.963], ["O", 0.7987, 0.1765, 0.638], ["B", 0.2382, 0.3929, 0.8086], ["O", 0.3242, 0.6325, 0.6361], ["N", 0.4836, 0.5269, 0.9613], ["B", 0.2577, 0.0017, 0.7645], ["O", 0.4087, 0.3703, 0.7532], ["O", 0.9999, 0.0088, 0.6398], ["Y", 0.4579, 0.7951, 0.669], ["O", 0.1865, 0.5104, 0.7362], ["O", 0.3306, 0.135, 0.6383], ["N", 0.5089, 0.0294, 0.6403], ["N", 0.1674, 0.6177, 0.8963], ["B", 0.8522, 0.6528, 0.8692], ["O", 0.305, 0.1599, 0.9624], ["O", 0.1677, 0.0658, 0.767], ["O", 0.8942, 0.8364, 0.7896], ["B", 0.265, 0.3071, 0.8586], ["B", 0.5336, 0.6961, 0.9032], ["Y", 0.6376, 0.4767, 0.9375], ["B", 0.2489, 0.984, 0.7061], ["B", 0.6559, 0.1663, 0.6507], ["O", 0.0178, 0.6938, 0.7306], ["B", 0.6101, 0.1731, 0.9508], ["O", 0.1802, 0.8457, 0.9634], ["O", 0.307, 0.3032, 0.7067], ["Y", 0.6357, 0.4756, 0.6718], ["Y", 0.9559, 0.3508, 0.6736], ["Y", 0.4982, 0.939, 0.8011], ["Y", 0.1144, 0.9862, 0.8131], ["B", 0.8213, 0.886, 0.8073], ["O", 0.9436, 0.0936, 0.7469], ["O", 0.9131, 0.0062, 0.8246], ["N", 0.4036, 0.6375, 0.9187], ["O", 0.4684, 0.3194, 0.9083], ["B", 0.4229, 0.3384, 0.7245], ["O", 0.6651, 0.3095, 0.9646], ["O", 0.7388, 0.1251, 0.8078], ["N", 0.3868, 0.7325, 0.7174], ["B", 0.091, 0.4618, 0.8919], ["O", 0.2345, 0.8674, 0.6383], ["O", 0.0525, 0.4108, 0.8633], ["Y", 0.6123, 0.9549, 0.9247]]}, "definitions": "The barrier for holes is the channel's valence edge less the insulator's, and that for electrons is the insulator's conduction edge less the channel's. By our own rule, the glass's valence edge passes over one filled level for every 20 anions, which in oxides usually puts it 0.2 to 0.7 eV under the highest, and with nitrogen can put it further. Its conduction edge passes over up to as many empty levels that are spread over fewer than ten atoms.", "run_times": ["r²SCAN and HSE06 on the channel's crystal (8 atoms): 8 s on 16 vCPUs (Intel Xeon).", "melt, quench and vibrations of the glass with PET-MAD, 6 runs (120 atoms): 2,911 to 3,081 s each on 4 vCPUs (AMD EPYC).", "r²SCAN relaxation of the glass in the DFT code, 6 runs (120 atoms): 282 to 682 s each on 16 vCPUs (Intel Xeon).", "levels of the glass in the DFT code, once with HSE06 and twice with dielectric-dependent PBE0, 6 runs (120 atoms): 299 to 639 s each on 16 vCPUs (Intel Xeon).", "melt and quench of the insulator on the channel with PET-MAD, 10 runs (294 atoms): 833 to 1,771 s each on 16 vCPUs (AMD EPYC, Intel Xeon).", "r²SCAN relaxation of the stack in the DFT code, 10 runs (390 atoms): 203 to 531 s each on 16 vCPUs (Intel Xeon)."]}